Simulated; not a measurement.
{"formula": "Sc3Ga4", "space_group": "Immm", "property": "orbital make-up of the electronic states", "method": {"name": "r²SCAN, with Löwdin's projections of the states", "program": "our DFT code", "known_error": "In our tests on 61 crystals, our DFT code and VASP agreed within 0.05 eV on a centre and 1 point on a share nine times in ten, but another choice of orbitals often changes a share by 10 to 60% of itself, and typically moves a centre by 0.1 eV, or by 0.3 for an early metal's d and 0.7 for a metal's p."}, "notes": ["Our DFT code projects the states on free atoms' orbitals, made orthogonal by Löwdin's method, and our own script averages over energy, so counts and shares are approximate.", "A shell's centre is the mean energy of the middle 80% of its filled states, over all its element's atoms, and its marks are the means around their 10% and 90% points. Its count includes its share of the bonds, so a formally empty shell has one too.", "Energies are from the Fermi level, and states are counted down to −17 eV. A shell may have gaps between its marks, so its centre is a mean and needn't be a level. Weight in a distant band can pull a mark far out, and the centre too.", "Densities of states are of both spins, and are converged to about 5%, except beside narrow peaks and in dips. Those at the Fermi level are averaged over about 0.1 eV, so beside a steep edge they take in its tail.", "The rest of the states lies in shells that aren't named, such as most elements' outer s, or in no orbital, as between the atoms. Most metals' empty p shells aren't projected on, so their neighbours' counts and shares take in part of that weight.", "The d shell of Sc is wide enough to take in part of the neighbours' states, so its weight in the filled states and at the Fermi level can be too high.", "The remaining notes are on the crystal's structure and ground state.", "r²SCAN can give a metal moments that are too large, or that the real one lacks, and can choose the wrong order."], "caution": "The crystal's structure or ground state is in some doubt; see the notes after the results.", "structure": {"cell": {"a": 3.479, "b": 4.139, "c": 18.136}, "sites": [["Sc", "2a", 0, 0, 0], ["Sc", "4j", 0.5, 0, 0.3056], ["Ga", "4i", 0, 0, 0.4328], ["Ga", "4j", 0.5, 0, 0.1461]], "relaxed_in": "r²SCAN", "starting_structure": "a calculated one from the Alexandria database"}, "values": {"filled_shells": {"Sc 3d": {"electrons_per_atom": 1.9, "centre_eV": -1.62, "lower_mark_eV": -5.5, "upper_mark_eV": -0.2}, "Ga 4s": {"electrons_per_atom": 1.1, "centre_eV": -7.04, "lower_mark_eV": -9.5, "upper_mark_eV": -3.2}, "Ga 4p": {"electrons_per_atom": 2.4, "centre_eV": -3.06, "lower_mark_eV": -7.4, "upper_mark_eV": -0.9}}, "states_at_the_fermi_level_per_eV_per_atom": 0.48, "mean_states_per_eV_per_atom_in_ranges_from_the_fermi_level": {"−1.5 to 0 eV": 0.51, "−0.3 to 0 eV": 0.53, "0 to 0.3 eV": 0.5, "0 to 1.5 eV": 0.54}, "shares_at_the_fermi_level_percent": {"Sc 3d": 70, "Ga 4p": 24, "Ga 4s": 2, "the rest": 5}, "states_at_the_fermi_level_per_eV_per_atom_of_its_element": {"Sc 3d": 0.79, "Ga 4s": 0.015, "Ga 4p": 0.2}}, "ground_state": {"method": "r²SCAN", "program": "our DFT code", "energy_above_hull_meV_per_atom": 28, "magnetic_order": "antiferromagnetic", "kind_of_order_is_decided_in_this_method": false}, "notes_on_the_results": {"notes": ["Within 1.5 eV of the Fermi level the density of states, per eV and atom and averaged over about 0.1 eV, is highest (0.76) at +0.40 eV. Within 1.5 eV of the Fermi level it is lowest (0.36) at +1.40 eV.", "The remaining notes are on the crystal's structure and ground state.", "The magnetic order is undecided, since the lowest states are too close to rank with confidence."]}, "run_times": {"this_property": ["Our DFT code, r²SCAN single point with density of states (14 atoms, 270 k-points, 1,216-point k-mesh for the density of states, spin-polarised): 1.9 min on 16 vCPUs (AMD EPYC)."]}}